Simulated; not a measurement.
{"formula": "Ni21Ge2B6", "space_group": "Fm-3m", "property": "vacancy", "of": {"defect": "Ni vacancy", "site": ["Ni", "4a", 0, 0, 0], "charge": 0}, "method": {"name": "r²SCAN supercell, relaxed in a fixed cell", "program": "dft", "known_error": "In 25 pure metals the vacancy's energy was 0.3 eV from the measured one on average and up to 1.1 eV off; no alloy or metallic compound was checked, and of magnetic compounds only two oxides, whose O vacancies were 0.3 and 0.9 eV too high."}, "notes": ["It is in a ferromagnetic supercell of 116 atoms that repeats every 10.4 Å.", "In the compound the chemical potential of Ni is at most its element's, and wherever it is lower, the vacancy costs less by as much.", "An element's sites are numbered in the order in which the structure lists them.", "The remaining notes are on the crystal's structure and ground state.", "r²SCAN can give a metal moments that are too large, or that the real one lacks, and can choose the wrong order."], "values": {"formation_energy_with_its_atom_put_in_its_element_eV": 0.74, "the_same_with_no_atom_moved_eV": 0.82, "element_as": "ferromagnetic fcc Ni (space group Fm-3m)", "change_of_net_moment_muB": -1.1}, "structure": {"cell": {"a": 10.373}, "sites": [["Ni", "4a", 0, 0, 0], ["Ni", "32f", 0.3809, 0.3809, 0.3809], ["Ni", "48h", 0, 0.1683, 0.1683], ["Ge", "8c", 0.25, 0.25, 0.25], ["B", "24e", 0.2736, 0, 0]], "relaxed_in": "r²SCAN", "starting_structure": "a calculated one from the Materials Project"}, "ground_state": {"method": "r²SCAN", "program": "dft", "energy_above_hull_meV_per_atom": 0, "magnetic_order": "ferromagnetic"}, "notes_on_the_results": {"notes": ["Of the sites that DFT relaxed, the cheapest is Ni1.", "Relaxing moves the nearest atoms: 12 Ni by 0.03 Å inwards; 6 B by under 0.01 Å.", "A learned potential (PET-OMat) gave DFT its first guesses, and found no other low minimum by pushing the atoms around this vacancy. Also relaxed: Ni3, 0.48 eV higher (its largest move is Ni's 0.13 Å); Ni2, 0.95 eV higher (its largest move is Ge's 0.47 Å). That comparison is only on the relaxation's coarser k-points."]}, "run_times": {"this_property": ["Choice of a supercell: 2 s on 16 vCPUs (AMD EPYC).", "The learned potential PET-OMat, relaxations of a supercell with a vacancy (115 atoms, 3 defect positions): 58 s on 16 vCPUs (AMD EPYC).", "r²SCAN relaxation in a fixed cell, 5 runs (3×3×3 k-mesh, spin-polarised): from 49 s (115 atoms, 4 steps) to 9.7 min (115 atoms, 6 steps) on 16 vCPUs, summing to 21 min.", "r²SCAN single point, 5 runs (spin-polarised): from 26 s (29 atoms, 8×8×8 k-mesh) to 6.8 min (115 atoms, 3×3×3 k-mesh) on 16 vCPUs, summing to 12 min.", "r²SCAN single point (29 atoms, 108 k-points, spin-polarised): 58 s on 4 vCPUs (Intel Xeon).", "Together these used 9.1 vCPU-hours.", "Its runs, timed or not, include those on the perfect crystal, but not any shared ones behind its element's energy."]}}